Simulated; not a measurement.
{"formula": "TaRhIrAl", "space_group": "I-4m2", "property": "orbital make-up of the electronic states", "method": {"name": "r²SCAN, with Löwdin's projections of the states", "program": "our DFT code", "known_error": "In our tests on 61 crystals, our DFT code and VASP agreed within 0.05 eV on a centre and 1 point on a share nine times in ten, but another choice of orbitals often changes a share by 10 to 60% of itself, and typically moves a centre by 0.1 eV, or by 0.3 for an early metal's d and 0.7 for a metal's p."}, "notes": ["Our DFT code projects the states on free atoms' orbitals, made orthogonal by Löwdin's method, and our own script averages over energy, so counts and shares are approximate.", "A shell's centre is the mean energy of the middle 80% of its filled states, over all its element's atoms, and its marks are the means around their 10% and 90% points. Its count includes its share of the bonds, so a formally empty shell has one too.", "Energies are from the Fermi level, and states are counted down to −12 eV, or −17 for Ta 5d and Al 3p. A shell may have gaps between its marks, so its centre is a mean and needn't be a level. Weight in a distant band can pull a mark far out, and the centre too.", "Densities of states are of both spins, and are converged to about 5%, except beside narrow peaks and in dips. Those at the Fermi level are averaged over about 0.1 eV, so beside a steep edge they take in its tail.", "The rest of the states lies in shells that aren't named, such as most elements' outer s, or in no orbital, as between the atoms. Most metals' empty p shells aren't projected on, so their neighbours' counts and shares take in part of that weight.", "These states are calculated without spin–orbit coupling, which would split Ir 5d and Ta 5d."], "structure": {"cell": {"a": 4.053, "c": 7.232}, "sites": [["Ta", "2a", 0, 0, 0], ["Rh", "2c", 0, 0.5, 0.25], ["Ir", "2d", 0, 0.5, 0.75], ["Al", "2b", 0, 0, 0.5]], "relaxed_in": "r²SCAN", "starting_structure": "a calculated one from the Alexandria database"}, "values": {"filled_shells": {"Ta 5d": {"electrons_per_atom": 3.8, "centre_eV": -3.98, "lower_mark_eV": -6.6, "upper_mark_eV": -1.2}, "Rh 4d": {"electrons_per_atom": 8.3, "centre_eV": -3.65, "lower_mark_eV": -5.9, "upper_mark_eV": -1.8}, "Ir 5d": {"electrons_per_atom": 8.0, "centre_eV": -3.97, "lower_mark_eV": -6.0, "upper_mark_eV": -1.9}, "Al 3p": {"electrons_per_atom": 2.3, "centre_eV": -4.49, "lower_mark_eV": -7.4, "upper_mark_eV": -1.3}}, "states_at_the_fermi_level_per_eV_per_atom": 0.21, "mean_states_per_eV_per_atom_in_ranges_from_the_fermi_level": {"−1.5 to 0 eV": 0.3, "−0.3 to 0 eV": 0.17, "0 to 0.3 eV": 0.46, "0 to 1.5 eV": 0.8}, "shares_at_the_fermi_level_percent": {"Ta 5d": 45, "Rh 4d": 23, "Ir 5d": 13, "Al 3p": 10, "the rest": 8}, "states_at_the_fermi_level_per_eV_per_atom_of_its_element": {"Ta 5d": 0.38, "Rh 4d": 0.19, "Ir 5d": 0.1, "Al 3p": 0.086}}, "ground_state": {"method": "r²SCAN", "program": "our DFT code", "energy_above_hull_meV_per_atom": 65, "magnetic_order": "none"}, "notes_on_the_results": {"notes": ["Within 1.5 eV of the Fermi level the density of states, per eV and atom and averaged over about 0.1 eV, is highest (1.22) at +1.30 eV. Within 1.5 eV of the Fermi level it is lowest (0.16) at −0.15 eV."]}, "run_times": {"this_property": ["Our DFT code, r²SCAN single point with density of states (4 atoms, 10×10×10 k-mesh, 19×19×19 k-mesh for the density of states): 51 s on 4 vCPUs (Intel Xeon)."]}}